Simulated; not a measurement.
{"formula": "Sr2BiNbO6", "space_group": "Pn-3", "property": "relaxed structure and formation energy", "method": {"name": "r²SCAN", "program": "dft", "known_error": "On oxides and halides in our tests, it missed measured formation enthalpies by 0.07 eV per atom and volumes by 1% on average. Its competing phases and elements may have used any of our builds. Put on one zero, their energies agreed within 0.13 meV per atom in nine of ten, but about one magnetic run in fifty ended in another state."}, "notes": ["A learned potential took the relaxation's first steps, and DFT finished it. No distortion of lower symmetry was looked for, except any that an order of spins or orbitals brings, so the crystal may be unstable against one.", "The values with spin–orbit coupling rest on a further run, with no atom moved. All the others leave it out. In our tests on four compounds of Pb, formation energies lay 0.12 eV per atom below measured enthalpies on average without the coupling, and 0.03 below with it.", "The hull is built from a list of measured and predicted phases of these elements, in the same method. Most of those were relaxed by a learned potential and then loosely by DFT, which in a few left the potential's cell as it was.", "In our tests the cohesive energies of 22 transition metals missed by 0.4 eV per atom on average, and a compound carries its elements' errors in proportion.", "Without spin–orbit coupling, which lowers free atoms of Tl, Pb, Bi and Po, the cohesive energy is too high.", "A label such as Sr1 counts that element's sites, in the structure's order.", "The formation energy is relative to fcc Sr (ferromagnetic in r²SCAN, unlike the real metal; the moments lower that metal by about 8 meV per Sr atom), rhombohedral Bi, bcc Nb and O₂ molecules.", "The relaxed crystal is itself among the listed phases, one from the Materials Project.", "With spin–orbit coupling a gap in r²SCAN is usually too narrow, so it needn't be nearer the real one than the gap without."], "caution": "Some of these results are doubtful; see the notes after them.", "structure": {"origin_choice": 2, "cell": {"a": 8.419}, "sites": [["Sr", "2a", 0.25, 0.25, 0.25], ["Sr", "6d", 0.25, 0.75, 0.75], ["Bi", "4b", 0, 0, 0], ["Nb", "4c", 0.5, 0.5, 0.5], ["O", "24h", 0.0364, 0.5449, 0.7703]], "relaxed_in": "r²SCAN", "before_relaxation": {"source": "a calculated one from the Materials Project", "space_group": "Pn-3", "origin_choice": 2, "cell": {"a": 8.517}, "sites": [["Sr", "2a", 0.25, 0.25, 0.25], ["Sr", "6d", 0.25, 0.75, 0.75], ["Bi", "4b", 0, 0, 0], ["Nb", "4c", 0.5, 0.5, 0.5], ["O", "24h", 0.037, 0.5469, 0.7695]]}}, "values": {"formation_energy_eV_per_atom": -2.655, "energy_above_hull_meV_per_atom": 78, "cohesive_energy_eV_per_atom": 5.59, "band_gap_eV": 2.48, "gap_is_direct": true, "least_direct_gap_eV": 2.48, "density_g_per_cm3": 6.38, "volume_Å3_per_atom": 14.92, "magnetic_order": "none", "formation_energy_with_spin_orbit_eV_per_atom": -2.604, "band_gap_with_spin_orbit_eV": 1.98, "least_direct_gap_with_spin_orbit_eV": 1.98, "dimensions_of_bonding": 3, "is_polar": false, "nearest_neighbours_Å": {"Nb–O": 1.99, "Bi–O": 2.33, "Sr–O": 2.5}, "neighbours": {"Sr1": "12 O at 2.97 Å [SrO₁₂ icosahedron]", "Sr2": "8 O (4 at 2.50 and 4 at 3.07 Å) [distorted SrO₈ cube; 4 more O at 3.47 Å]", "Bi": "6 O at 2.33 Å [BiO₆ octahedron]", "Nb": "6 O at 1.99 Å [NbO₆ octahedron]", "O": "1 Nb at 1.99 Å, 1 Bi at 2.33 Å and 3 Sr (1 at 2.50, 1 at 2.97 and 1 at 3.07 Å)"}, "shortest_distances_of_other_pairs_Å": {"Sr–Bi": 3.65, "Sr–Nb": 3.65}, "lowest_mixture_of_other_formulas": [{"formula": "Sr5Nb4O15", "space_group": "P-3c1", "share_of_atoms": 0.6, "formation_energy_eV_per_atom": -3.215, "structure_is_from": "the Materials Project"}, {"formula": "Sr2Bi2O5", "space_group": "Pnma", "share_of_atoms": 0.225, "formation_energy_eV_per_atom": -2.13, "structure_is_from": "the Materials Project"}, {"formula": "SrBi2O4", "space_group": "C2/m", "share_of_atoms": 0.175, "formation_energy_eV_per_atom": -1.855, "structure_is_from": "the Materials Project"}], "energy_above_that_mixture_meV_per_atom": 78}, "notes_on_the_results": {"notes": ["Through its 12 O, Sr1 shares faces with 4 Bi and 4 Nb, edges with 6 Sr, and corners with 12 Sr. Through its 8 O, Sr2 shares edges with 6 Sr, 4 Bi and 4 Nb, and corners with 4 Sr. Through its 6 O, Bi shares faces with 2 Sr, edges with 6 Sr, and corners with 6 Nb. Through its 6 O, Nb shares faces with 2 Sr, edges with 6 Sr, and corners with 6 Bi.", "Learned potentials relaxed some other structures of this formula and put them higher, and DFT didn't calculate them. The nearest is in space group Fm-3m, and is estimated to lie about 85 meV per atom higher.", "No moments survive from a start with parallel spins.", "The band gap is direct, at R.", "Its band edges weren't searched for again with spin–orbit coupling, so its gap with that may be too wide.", "Without spin–orbit coupling, a wide gap in r²SCAN of an oxide of Bi is typically within about 10% of the measured edge of absorption."]}, "run_times": {"relaxation_and_ground_state": ["The learned potential PET-MAD, first guess at the structure, which DFT may not use (40 atoms): 13 s on 4 vCPUs (Intel Xeon).", "r²SCAN single point, 2 runs (40 atoms): 11 s (3×3×3 k-mesh, spin-polarised) and 11 s (5×5×5 k-mesh) on 16 vCPUs (AMD EPYC).", "r²SCAN single point (40 atoms, 3×3×3 k-mesh): 20 s on 4 vCPUs (Intel Xeon).", "r²SCAN relaxation (40 atoms, 3×3×3 k-mesh, 5 steps): 13 s on 16 vCPUs (AMD EPYC).", "r²SCAN single point with band energies (40 atoms, 3×3×3 k-mesh, bands at 31 k-points): 20 s on 16 vCPUs (AMD EPYC).", "r²SCAN single point with band energies (40 atoms, 3×3×3 k-mesh, bands at 3 k-points): 23 s on 4 vCPUs (Intel Xeon).", "r²SCAN+SOC single point with band energies (40 atoms, 3×3×3 k-mesh, bands at 8 k-points): 29 s on 16 vCPUs (AMD EPYC).", "Together these used 26 vCPU-minutes."]}}